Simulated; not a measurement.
{"material": "amorphous SiO₂/largely crystalline HfO₂ with an oxide layer of 50% Ge and 50% Lu, at 10.9×10¹⁴ cations/cm²", "family": "thinner and thicker dipole layers between amorphous silica and largely crystalline hafnia", "design": {"dopant": "Ge", "codopant": "Lu", "share": 50, "cations": 12}, "added_cations_1e14_per_cm2": {"Ge": 5.44, "Lu": 5.44}, "method": "Learned potentials made this structure. NEP89 quenched the two films, and PET-MAD relaxed them, and then, with every mass set to 25 u, melted the middle of the stack at 5000 K, held it at 3200 K for 4.5 ps, cooled it to 1400 K in 9 ps and then to 100 K, and relaxed it. r²SCAN at 500 eV (PAW, Γ point, dipole correction) then relaxed it for up to 12 steps, towards 0.12 eV/Å. Atoms tagged 0 stayed where the potentials put them, and those tagged 2 moved as one body. The undoped stacks' and crystalline oxides' values were calculated beforehand in the DFT code, with the same PAW files. A threshold shift is the vacuum step of a blank, which is the same stack with a layer of HfO₂, less this stack's. The blank's layer has as many cations as this one. What HSE06 adds to the blank is taken from a blank with eight. No cell was tested for whether bonds still join the silica to the hafnia.", "check_against_measurements": "At this dose the method failed its check. With La, Al and Y, mean shifts from the blank were 0.37 V off, where predicting no shift gives 0.29, though the three came out in the measured order. From the stack with no layer, which wasn't the check's zero, they were 0.20 V off. The measured values were interpolated or scaled from other doses, and the other elements and quantities are unchecked at this one. No measured shift was compared for Ge. No measured shift was compared for Lu.", "limits": "There is no silicon channel, gate metal or fixed charge, and the layer was put at the interface by hand. The potentials have no explicit long-range electrostatics. PET-MAD's energies favour large dipoles more than r²SCAN's do, so it probably exaggerates differences between layers. The slab's free faces can set its gap. The melt's height is fixed by an assumed volume for each oxide, which the added thickness mostly repeats.", "note": "This is one small glass. Its step scatters from glass to glass by 0.6 to 1.2 V, depending on the layer, so only the mean of many is a prediction. A state's shares are as the DFT code divides it among the atoms, and another division would give other shares.", "zero_of_the_shifts": "The blank only adds HfO₂ to HfO₂, which should shift nothing, yet its vacuum step lies 0.41 ± 0.05 V from that of the stack with no layer, for an unknown cause. So the zero of these shifts is unsure by about that much, and those from the blank were mostly more negative than the measured ones. This layer's mean shift is negative from the blank and positive from the stack with no layer, so the calculation doesn't show which way it moves a threshold.", "threshold_shift_of_all_cells_V": {"mean": -0.181, "standard_error": 0.082, "cells": 127, "mean_from_the_stack_with_no_layer": 0.219}, "r2SCAN": {"vacuum_step_hafnia_less_silica_eV": -1.937, "slab_gap_eV": 3.983, "highest_filled_state_shares": {"Si": 0.0, "O": 0.93, "Hf": 0.03, "Ge": 0.0, "Lu": 0.04}, "lowest_empty_state_shares": {"Si": 0.0, "O": 0.4, "Hf": 0.6, "Ge": 0.0, "Lu": 0.0}, "threshold_shift_V": 0.508, "largest_force_left_eV_per_angstrom": 0.093, "dopants": {"Ge": {"effective_coordination_number": 4.23, "oxygen_bond_angstrom": 1.782, "share_of_its_oxygens_on_Si": 0.3, "share_of_its_oxygens_on_Hf": 0.43}, "Lu": {"effective_coordination_number": 5.07, "oxygen_bond_angstrom": 2.212, "share_of_its_oxygens_on_Si": 0.26, "share_of_its_oxygens_on_Hf": 0.48}}, "Si_O_Si_bridges": 41, "oxygens_on_one_Si": 14, "O_O_bonds": 0}, "structure_from_the_learned_potentials": {"cell_angstrom": [10.5, 10.5, 31.0], "elements": "Si Si O O O Si O Si Si O O Si O O Si O O O O O O Si O O Si Si Si Si O O O Si O O O O Si O Si O O O O O Si O O O Si O O Si O Si O O Si O O O Si O Si O O O O O Si O Si O O O O Hf O Hf O Hf O O Hf O Hf Hf O O Hf O O O Hf O Hf O Hf O O O Hf O Hf O Hf Hf O Hf O O O O O O O O O O O O Hf O O O O Hf Hf O O Hf O O O Hf Hf Hf O Hf O O Hf O O O Ge O Ge Ge O Ge O O Lu Lu O O O O O O O Lu O O O O Lu O Ge Lu Lu O O O O O Ge", "tags": "011011000100011110110110101111011001110111111100100100111010000011000100212111112222122221121212211111221112212111212121221212121222212221112211111111111111111111111111111111111", "positions_angstrom": [[5.265, 9.789, 6.521], [7.526, 5.777, 9.58], [0.194, 9.121, 14.96], [4.364, 3.748, 6.925], [8.591, 5.242, 10.686], [1.984, 5.236, 12.239], [2.082, 4.79, 7.576], [4.171, 7.804, 8.534], [0.012, 1.104, 7.248], [2.301, 8.669, 11.775], [4.382, 6.175, 8.253], [0.307, 8.926, 6.256], [2.952, 1.602, 7.73], [2.533, 1.144, 16.586], [8.662, 9.33, 11.33], [9.376, 4.54, 17.925], [7.088, 6.528, 13.034], [5.263, 8.869, 7.898], [9.682, 2.848, 11.127], [2.605, 1.874, 14.193], [6.665, 4.502, 9.046], [3.523, 7.674, 11.447], [1.819, 2.94, 9.455], [0.81, 10.486, 6.359], [2.508, 2.511, 15.698], [8.231, 9.89, 6.493], [10.392, 10.1, 13.698], [6.408, 7.443, 11.901], [4.595, 5.003, 13.687], [1.082, 0.193, 12.73], [0.596, 0.721, 8.746], [7.702, 5.918, 14.388], [1.689, 5.937, 13.665], [3.448, 6.298, 5.885], [4.139, 8.991, 5.595], [7.154, 8.877, 11.761], [2.362, 10.29, 11.819], [7.144, 2.424, 10.614], [2.056, 1.378, 9.064], [2.888, 6.208, 11.316], [9.215, 8.402, 10.099], [7.572, 0.116, 16.717], [6.537, 6.752, 10.427], [5.535, 7.019, 21.932], [9.94, 4.362, 10.614], [3.798, 0.076, 12.504], [1.498, 8.148, 5.465], [10.365, 4.466, 9.052], [8.376, 1.932, 11.503], [6.758, 9.815, 5.834], [2.825, 8.132, 7.676], [6.025, 3.331, 9.954], [8.307, 6.558, 8.345], [2.994, 7.885, 6.068], [4.08, 8.195, 10.042], [2.514, 0.52, 10.36], [4.426, 3.852, 12.553], [8.932, 0.849, 6.884], [9.519, 9.147, 12.694], [9.318, 9.075, 5.567], [3.603, 5.219, 7.146], [0.397, 2.699, 7.137], [4.455, 2.186, 7.532], [5.073, 0.924, 6.695], [5.124, 4.055, 11.101], [0.548, 4.987, 11.586], [5.297, 2.321, 8.931], [10.45, 8.149, 7.674], [1.056, 3.74, 8.246], [4.862, 7.666, 12.356], [9.045, 8.014, 8.504], [8.076, 9.159, 7.926], [2.17, 5.644, 25.475], [3.323, 5.916, 15.976], [9.166, 5.644, 25.472], [9.145, 8.659, 19.952], [7.176, 7.848, 20.171], [3.922, 5.669, 21.386], [9.614, 0.81, 14.435], [7.304, 0.614, 21.406], [9.159, 2.834, 25.531], [2.164, 0.393, 25.481], [0.417, 1.685, 25.109], [0.42, 0.432, 23.526], [9.284, 3.575, 19.81], [9.172, 9.522, 24.012], [9.17, 0.395, 25.483], [0.416, 3.158, 23.723], [3.918, 6.933, 25.108], [9.155, 7.184, 21.538], [9.426, 1.792, 18.398], [5.667, 8.083, 25.535], [7.456, 6.043, 21.424], [5.663, 0.393, 25.468], [9.717, 7.96, 16.192], [7.425, 0.426, 23.525], [2.168, 4.271, 24.004], [0.136, 2.266, 20.66], [2.374, 6.969, 21.204], [0.589, 4.699, 19.9], [5.941, 3.32, 20.147], [6.717, 2.473, 18.345], [9.163, 4.269, 24.006], [7.404, 5.68, 23.525], [0.464, 6.06, 21.385], [3.752, 0.379, 21.335], [2.158, 4.549, 21.908], [5.66, 4.273, 24.008], [2.17, 2.835, 25.532], [9.179, 4.647, 21.732], [2.168, 8.086, 25.534], [2.522, 6.552, 18.433], [5.741, 9.698, 21.802], [5.404, 1.578, 20.998], [7.422, 8.404, 23.723], [7.808, 2.433, 20.839], [5.663, 5.641, 25.486], [2.123, 9.629, 21.841], [3.906, 0.424, 23.52], [1.121, 3.392, 15.752], [5.668, 9.515, 24.004], [5.66, 2.834, 25.532], [0.372, 9.913, 19.799], [3.919, 8.4, 23.715], [9.138, 10.063, 21.77], [3.912, 1.684, 25.101], [2.088, 3.092, 20.362], [3.915, 3.148, 23.707], [5.812, 4.49, 21.849], [7.417, 6.933, 25.109], [0.42, 8.404, 23.713], [0.422, 5.681, 23.52], [7.41, 3.154, 23.713], [0.644, 0.535, 21.484], [0.42, 6.937, 25.103], [2.169, 9.521, 24.006], [3.922, 5.677, 23.524], [2.031, 8.373, 19.546], [7.696, 10.419, 19.542], [2.809, 3.837, 12.304], [7.413, 1.687, 25.104], [9.173, 8.083, 25.535], [2.589, 1.009, 19.752], [7.4, 4.796, 19.72], [4.246, 6.584, 17.924], [8.68, 0.411, 11.007], [4.15, 1.174, 13.78], [7.866, 1.036, 18.118], [5.105, 2.486, 13.134], [4.703, 4.863, 15.492], [8.035, 2.757, 15.811], [4.831, 6.621, 19.668], [9.692, 3.043, 14.525], [1.002, 4.897, 17.646], [9.22, 8.51, 17.967], [3.951, 3.3, 15.89], [0.719, 6.618, 16.142], [8.06, 2.138, 13.056], [8.16, 7.13, 15.388], [2.316, 1.775, 21.982], [6.539, 5.102, 15.295], [7.323, 1.053, 14.856], [4.051, 9.143, 20.045], [2.043, 9.35, 17.823], [5.218, 5.167, 17.361], [5.114, 0.41, 15.01], [3.625, 9.629, 16.359], [0.289, 7.368, 19.762], [5.468, 8.196, 20.589], [1.122, 0.904, 18.162], [7.399, 4.243, 17.182], [1.686, 3.03, 18.38], [2.821, 8.419, 14.878], [4.716, 8.107, 17.285], [8.934, 4.935, 14.185], [3.977, 3.981, 20.082], [2.136, 6.877, 15.054]]}, "structure_after_r2SCAN": {"cell_angstrom": [10.5, 10.5, 31.0], "elements": "Si Si O O O Si O Si Si O O Si O O Si O O O O O O Si O O Si Si Si Si O O O Si O O O O Si O Si O O O O O Si O O O Si O O Si O Si O O Si O O O Si O Si O O O O O Si O Si O O O O Hf O Hf O Hf O O Hf O Hf Hf O O Hf O O O Hf O Hf O Hf O O O Hf O Hf O Hf Hf O Hf O O O O O O O O O O O O Hf O O O O Hf Hf O O Hf O O O Hf Hf Hf O Hf O O Hf O O O Ge O Ge Ge O Ge O O Lu Lu O O O O O O O Lu O O O O Lu O Ge Lu Lu O O O O O Ge", "tags": "011011000100011110110110101111011001110111111100100100111010000011000100212111112222122221121212211111221112212111212121221212121222212221112211111111111111111111111111111111111", "positions_angstrom": [[5.265, 9.789, 6.521], [7.57, 5.746, 9.586], [0.434, 8.943, 14.869], [4.364, 3.748, 6.925], [8.636, 5.201, 10.695], [2.112, 5.15, 12.186], [2.082, 4.79, 7.576], [4.171, 7.804, 8.534], [0.012, 1.104, 7.248], [2.399, 8.57, 11.761], [4.382, 6.175, 8.253], [0.307, 8.926, 6.256], [2.952, 1.602, 7.73], [2.91, 0.858, 16.453], [8.735, 9.282, 11.341], [9.892, 4.278, 17.887], [7.259, 6.477, 13.093], [5.263, 8.869, 7.898], [9.758, 2.807, 11.123], [2.914, 1.692, 14.101], [6.665, 4.502, 9.046], [3.639, 7.584, 11.444], [1.816, 2.935, 9.459], [0.81, 10.486, 6.359], [2.873, 2.263, 15.627], [8.231, 9.89, 6.493], [10.603, 9.953, 13.637], [6.527, 7.367, 11.961], [4.787, 4.828, 13.691], [1.268, 0.116, 12.697], [0.596, 0.721, 8.746], [7.964, 5.698, 14.318], [1.86, 5.844, 13.624], [3.448, 6.298, 5.885], [4.139, 8.991, 5.595], [7.254, 8.819, 11.851], [2.509, 10.192, 11.744], [7.221, 2.414, 10.588], [2.056, 1.378, 9.064], [3.01, 6.119, 11.259], [9.242, 8.37, 10.092], [7.953, -0.085, 16.672], [6.623, 6.722, 10.472], [6.122, 6.718, 21.896], [9.993, 4.334, 10.624], [3.994, -0.076, 12.346], [1.498, 8.148, 5.465], [10.365, 4.466, 9.052], [8.444, 1.891, 11.477], [6.758, 9.815, 5.834], [2.825, 8.132, 7.676], [6.072, 3.303, 9.939], [8.307, 6.558, 8.345], [2.994, 7.885, 6.068], [4.171, 8.166, 10.052], [2.567, 0.475, 10.311], [4.545, 3.735, 12.527], [8.932, 0.849, 6.884], [9.684, 9.058, 12.632], [9.318, 9.075, 5.567], [3.603, 5.219, 7.146], [0.397, 2.699, 7.137], [4.455, 2.186, 7.532], [5.073, 0.924, 6.695], [5.19, 4.04, 11.078], [0.661, 4.924, 11.553], [5.297, 2.321, 8.931], [10.45, 8.149, 7.674], [1.056, 3.74, 8.246], [4.964, 7.546, 12.379], [9.045, 8.014, 8.504], [8.076, 9.159, 7.926], [2.773, 5.318, 25.422], [3.59, 5.591, 15.961], [9.769, 5.318, 25.418], [9.728, 8.368, 19.922], [7.767, 7.557, 20.128], [4.503, 5.388, 21.337], [9.835, 0.669, 14.363], [7.894, 0.332, 21.359], [9.762, 2.508, 25.478], [2.768, 0.067, 25.428], [1.02, 1.359, 25.056], [1.024, 0.106, 23.472], [9.853, 3.28, 19.733], [9.775, 9.197, 23.958], [9.774, 0.069, 25.43], [1.019, 2.832, 23.67], [4.521, 6.607, 25.054], [9.737, 6.876, 21.518], [9.969, 1.498, 18.327], [6.27, 7.757, 25.481], [8.044, 5.743, 21.384], [6.266, 0.067, 25.414], [10.058, 7.729, 16.124], [8.028, 0.1, 23.472], [2.772, 3.945, 23.951], [0.73, 1.96, 20.562], [2.95, 6.675, 21.193], [1.155, 4.414, 19.837], [6.512, 3.03, 20.125], [7.286, 2.243, 18.317], [9.766, 3.943, 23.952], [8.007, 5.354, 23.472], [1.045, 5.752, 21.337], [4.348, 0.094, 21.274], [2.746, 4.241, 21.855], [6.264, 3.947, 23.955], [2.773, 2.51, 25.479], [9.768, 4.338, 21.678], [2.771, 7.76, 25.48], [3.053, 6.307, 18.442], [6.342, 9.391, 21.761], [6.0, 1.286, 20.983], [8.025, 8.078, 23.669], [8.395, 2.145, 20.8], [6.266, 5.315, 25.433], [2.711, 9.338, 21.771], [4.509, 0.098, 23.467], [1.514, 3.183, 15.713], [6.271, 9.189, 23.951], [6.263, 2.508, 25.479], [0.949, 9.634, 19.767], [4.522, 8.074, 23.661], [9.727, 9.759, 21.723], [4.516, 1.358, 25.048], [2.682, 2.809, 20.284], [4.518, 2.822, 23.654], [6.397, 4.187, 21.816], [8.02, 6.607, 25.056], [1.024, 8.078, 23.659], [1.025, 5.355, 23.467], [8.013, 2.828, 23.66], [1.227, 0.261, 21.443], [1.024, 6.611, 25.05], [2.772, 9.196, 23.953], [4.525, 5.351, 23.47], [2.59, 8.127, 19.551], [8.259, 10.159, 19.497], [2.919, 3.744, 12.299], [8.016, 1.361, 25.05], [9.776, 7.758, 25.482], [3.208, 0.751, 19.692], [7.952, 4.521, 19.682], [4.753, 6.345, 17.912], [8.722, 0.359, 11.007], [4.434, 0.975, 13.631], [8.389, 0.782, 18.073], [5.269, 2.343, 12.96], [5.029, 4.601, 15.465], [8.478, 2.615, 15.79], [5.408, 6.358, 19.622], [10.033, 2.896, 14.399], [1.529, 4.649, 17.574], [9.742, 8.282, 17.934], [4.34, 3.007, 15.84], [1.077, 6.432, 16.154], [8.202, 2.055, 13.049], [8.492, 6.774, 15.452], [2.903, 1.482, 21.928], [6.856, 4.797, 15.192], [7.628, 0.932, 14.842], [4.646, 8.856, 20.007], [2.629, 9.108, 17.833], [5.62, 4.905, 17.293], [5.45, 0.205, 14.821], [4.098, 9.366, 16.275], [0.859, 7.095, 19.747], [6.064, 7.906, 20.553], [1.658, 0.634, 18.149], [7.869, 4.09, 17.149], [2.254, 2.764, 18.307], [3.165, 8.177, 14.867], [5.219, 7.811, 17.15], [9.195, 4.751, 13.966], [4.565, 3.709, 20.031], [2.485, 6.632, 15.038]]}, "run_times": ["melt and quench of 2 cells with the learned potential PET-MAD, 64 runs (177 atoms): 4,263 to 6,006 s each on 4 vCPUs (AMD EPYC).", "r²SCAN relaxation, 127 runs (177 atoms): 154 to 1,325 s each on 16 vCPUs (AMD EPYC, Intel Xeon).", "HSE06 single point, 4 runs (177 atoms): 616 to 988 s each on 16 vCPUs (AMD EPYC, Intel Xeon).", "r²SCAN relaxation (177 atoms): 655 s on 16 vCPUs (Intel Xeon)."]}